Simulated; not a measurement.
{"formula": "Ba2PF", "space_group": "P3m1", "property": "relaxed structure and formation energy", "method": {"name": "r²SCAN+rVV10", "program": "dft"}, "notes": ["A learned potential took the relaxation's first steps, and DFT finished it. No distortion of lower symmetry was looked for, except any that an order of spins or orbitals brings, so the crystal may be unstable against one.", "The hull is built from a list of measured and predicted phases of these elements, in the same method. Most of those were relaxed by a learned potential and then loosely by DFT, which in a few left the potential's cell as it was.", "A label such as Ba1 counts that element's sites, in the structure's order.", "The formation energy is relative to bcc Ba, black P (measured enthalpies usually start from red P or else from white P, which lies higher) and F₂ molecules.", "Our list of phases has no other structure of this formula, so none was compared.", "The gap in r²SCAN+rVV10 is typically 20 to 30% too narrow, by our tests."], "values": {"formation_energy_eV_per_atom": -2.252, "energy_above_hull_meV_per_atom": 118, "cohesive_energy_eV_per_atom": 4.47, "band_gap_eV": 1.29, "gap_is_direct": false, "least_direct_gap_eV": 1.42, "density_g_per_cm3": 4.14, "volume_Å3_per_atom": 32.53, "magnetic_order": "none", "dimensions_of_bonding": 3, "is_polar": true, "nearest_neighbours_Å": {"Ba–F": 2.62, "Ba–P": 3.07}, "neighbours": {"Ba1": "1 F at 2.62 Å and 3 P at 3.07 Å [BaFP₃ tetrahedron, angles 97 to 120°]", "Ba2": "3 F at 2.87 Å and 3 P at 3.24 Å [BaF₃P₃ octahedron, angles 81 to 106°]", "P": "6 Ba (3 at 3.07 and 3 at 3.24 Å)", "F": "4 Ba (1 at 2.62 and 3 at 2.87 Å)"}, "lowest_mixture_of_other_formulas": [{"formula": "Ba3P2", "space_group": "I-42d", "share_of_atoms": 0.625, "formation_energy_eV_per_atom": -1.259, "structure_is_from": "the Materials Project"}, {"formula": "BaF2", "space_group": "Fm-3m", "share_of_atoms": 0.375, "formation_energy_eV_per_atom": -4.222, "structure_is_from": "the Materials Project"}], "energy_above_that_mixture_meV_per_atom": 118}, "structure": {"cell": {"a": 4.583, "c": 7.153}, "sites": [["Ba", "1a", 0, 0, 0], ["Ba", "1b", "1/3", "2/3", 0.4779], ["P", "1c", "2/3", "1/3", 0.217], ["F", "1a", 0, 0, 0.6343]], "relaxed_in": "r²SCAN+rVV10", "before_relaxation": {"source": "a calculated one from the Alexandria database", "space_group": "P3m1", "cell": {"a": 4.613, "c": 7.387}, "sites": [["Ba", "1a", 0, 0, 0], ["Ba", "1b", "1/3", "2/3", 0.4674], ["P", "1c", "2/3", "1/3", 0.2136], ["F", "1a", 0, 0, 0.6389]]}}, "notes_on_the_results": {"notes": ["Through its 3 P and 1 F, Ba1 shares edges with 3 Ba, and corners with 12 Ba (Ba–F/P–Ba 97 to 175°). Through its 3 P and 3 F, Ba2 shares edges with 9 Ba, and corners with 6 Ba (Ba–F/P–Ba 113 to 175°).", "No moments survive from a start with parallel spins.", "The band gap is indirect, from L to Γ. The least direct gap lies at Γ."], "on_the_method": {"known_error": "On compounds with a large volume per atom in our tests, it missed measured formation enthalpies by 0.06 eV per atom and volumes by 1.7% on average. Its competing phases and elements may have used any of our builds. Put on one zero, their energies agreed within 0.13 meV per atom in nine of ten, but about one magnetic run in fifty ended in another state."}}, "run_times": {"relaxation_and_ground_state": ["The learned potential PET-MAD, first guess at the structure, which DFT may not use (4 atoms): 14 s on 4 vCPUs (AMD EPYC).", "r²SCAN+rVV10 single point, 2 runs (4 atoms): 5 s (100 k-points, spin-polarised) and 9 s (384 k-points) on 4 vCPUs (AMD EPYC).", "r²SCAN+rVV10 relaxation (4 atoms, 100 k-points, 6 steps): 10 s on 4 vCPUs (AMD EPYC).", "r²SCAN+rVV10 single point with band energies, 2 runs (4 atoms, 100 k-points): 6 s (bands at 21 k-points) and 10 s (bands at 68 k-points) on 4 vCPUs (AMD EPYC).", "Together these used 3.6 vCPU-minutes."]}}